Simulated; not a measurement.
{"formula": "CdSbS2Cl", "space_group": "Pnma", "property": "point defect", "of": {"defect": "Cl vacancy"}, "method": {"name": "r²SCAN supercell at one k-point, searched from several starting structures in PBEsol, corrected for its size, and set against HSE06's band edges", "program": "VASP 6.6.1, with our DFT code for the band edges and the permittivity, and pydefect 0.10.1 for the correction", "known_error": "Seven anion vacancies' levels were 0.6 eV from measured ones on average; formation energies were 0.5 eV off for Schottky and Frenkel pairs, nearly all in halides, and a like calculation of neutral oxygen vacancies was 0.8 eV off."}, "notes": ["Charges from +1 to −3 were calculated, in a supercell of 60 atoms whose images lie 9.7 Å apart. There, at one mean-value k-point, away from Γ, VASP relaxed 16 defect structures with PBEsol, and then, with r²SCAN, the best at each charge that the defect held. A relaxation stops, often at its first step in the second functional, once it is predicted to gain under 4 meV more in the first or 8 meV in the second, and that gain is counted. One that runs out of steps may have up to 50 meV left. The size correction (after Kumagai and Oba) uses a static permittivity of 14 to 63 by axis.", "The remaining notes are on the crystal's structure and ground state.", "The gap in r²SCAN is typically 20 to 30% too narrow, by our tests."], "caution": "Some of these results are doubtful; see the notes after them.", "values": {"host_band_gap_eV": 2.41, "stable_charges": [1, -1], "further_charges_may_be_stable": true, "transition_levels": [{"charges": "+1/-1", "above_valence_band_eV": 1.79, "below_conduction_band_eV": 0.61}], "formation_energy_with_fermi_level_at_valence_band_top_eV": {"+1": -0.66, "-1": 2.93}, "formation_energy_with_fermi_level_in_mid_gap_eV": 0.55, "growth_for_these_energies": {"favours_the_defect": "most", "chemical_potentials_from_elements_at_0_K_eV": {"Cl": -1.56}, "in_equilibrium_with": ["elemental Sb", "solid CdS from the Materials Project", "solid Sb₂S₃ from the Materials Project"]}, "opposite_growth": {"chemical_potentials_from_elements_at_0_K_eV": {"Cl": -1.21}, "in_equilibrium_with": ["elemental S", "solid CdCl₂ from the Materials Project", "solid Sb₂S₃ from the Materials Project"], "adds_to_formation_energy_eV": 0.36}}, "structure": {"cell": {"a": 9.689, "b": 3.923, "c": 12.589}, "sites": [["Cd", "4c", -0.0029, 0.25, 0.2321], ["Sb", "4c", 0.316, 0.25, 0.9654], ["S", "4c", 0.0516, 0.25, 0.6104], ["S", "4c", 0.2392, 0.25, 0.3324], ["Cl", "4c", 0.431, 0.25, 0.6084]], "relaxed_in": "r²SCAN", "starting_structure": "a measured one from the Crystallography Open Database"}, "ground_state": {"method": "r²SCAN", "program": "our DFT code", "energy_above_hull_meV_per_atom": 0, "magnetic_order": "none"}, "notes_on_the_results": {"notes": ["Aligned by the mean electrostatic potential, HSE06's valence-band top lies 0.32 eV below r²SCAN's, and its conduction-band bottom 0.15 eV above r²SCAN's, whose gap is 1.94 eV with the supercell's settings. These values leave out spin–orbit coupling, which narrows the ground state's gap by 0.06 eV. Unless it is said below, a deep level stays put while those edges move, so its depth changes by that edge's shift.", "The level (+1/−1) takes more than one electron at once (negative U), and there the charge 0 lies 0.53 eV higher with its electron self-trapped (and its self-interaction taken out).", "At a charge of +1, its 2 nearest Cd (at first 2.60 Å away) move about 0.35 Å outwards. At a charge of −1, one Cd atom nearby moves 1.1 Å towards the site, and then has 1 Cl at 2.62 Å, 1 Cd at 2.72 Å and 2 S at 2.84 to 2.87 Å, while one other Cd atom moves 1.1 Å towards the site. At a charge of −3, one Cd atom nearby moves 1.8 Å towards the site, and then has 1 Cd at 2.70 Å, 2 Cl at 2.81 to 3.13 Å, 1 Sb at 2.85 Å and 1 S at 3.01 Å, while one other Cd atom moves 1.0 Å towards the site.", "The following capture's numbers are only for information, and aren't settled, since the energy of one of its two charges isn't. At a charge of −3 the defect can capture a hole from the valence-band top, which frees 2.17 eV. The atoms then move, by 4.0 amu^½ Å in mass-weighted distance, and give 0.43 eV to phonons, so the emission peaks at 1.74 eV. Of that relaxation, 0.15 eV is the correction for the cell's size, mostly for the ions' polarisation beyond it. The motion and its forces are only those within the cell. By the forces that set off that motion, the phonons' mean energy is 19 meV, and so the Huang–Rhys factor is 22. That makes the band 0.22 eV wide at half its height in the cold, and 0.36 eV at 300 K. The two states' parabolas cross 1.8 eV up, which is the classical barrier to capture without light. Any error in HSE06's gap passes into these energies. This capture is at the level (−2/−3), 2.17 eV above the valence-band top and 0.24 eV below the conduction-band bottom. That isn't among the levels above, since the state at a charge of −2 misses being stable by 0.16 eV where it comes nearest. In that state, with one unpaired electron and 52% of the atoms' spin on one Sb and one S, one Cd atom nearby moves 1.6 Å towards the site, and then has 2 Cl at 2.70 to 3.23 Å, 1 Cd at 2.73 Å, 2 S at 2.95 to 3.32 Å and 1 Sb at 3.07 Å, while one other Cd atom moves 0.9 Å towards the site.", "At a charge of −3 the defect has more electrons than its kind usually holds. The extra electrons may be trapped on the host's atoms beside it, and no run shows whether they would be lower if trapped far away.", "A charge more negative than −1 would be unusual for this defect, and isn't counted. With the Fermi level at the conduction-band bottom, S on Cl's site and a distant vacancy of S together cost 0.6 eV less, so there this vacancy may turn into such a pair. Whether a charge more negative than −1 is stable isn't known, since that turns on an energy that this method can't give.", "These numbers aren't settled, and are only for information. With the Fermi level at the valence-band top, the formation energy came out at 5.42 eV at a charge of −2 and 7.59 eV at −3. Counted from the valence-band top, the runs put the level (−1/−3) at 2.33 eV.", "With the Fermi level at the valence-band top, the formation energy is 1.66 eV at a charge of 0. By these runs that charge is never stable.", "Cl₂ is taken as no richer than at 1000 K and 1 bar, and all else is at 0 K. With the Fermi level less than 0.66 eV above the valence-band top its energy is below zero, so it would form until it had pushed the Fermi level back.", "Only the nearest neighbours are listed, so longer bonds may be left out. HSE06 often makes so wide a gap too narrow, by a few tenths of an eV or, in the widest, by over 2 eV, so levels may lie further from one edge or both than is given, and one just inside the true gap may be missed. The edges' error also passes into the formation energies of charged states, and of those with a shallow or localised carrier."]}, "run_times": {"this_property": ["Our DFT code, r²SCAN single point, 2 runs (20 atoms): 15 s (20 k-points) and 27 s (84 k-points) on 4 vCPUs (AMD EPYC).", "Our DFT code, HSE06 single point with band energies (20 atoms, 24 k-points, bands at 3 k-points): 2.1 min on 32 vCPUs (AMD EPYC).", "Our DFT code, r²SCAN single point with band energies (20 atoms, 48 k-points, bands at 4 k-points): 20 s on 4 vCPUs (AMD EPYC).", "Our DFT code, r²SCAN DFPT Γ-point phonons, permittivity and Born charges with their ground state (20 atoms, 40 k-points, further k-points of its own for the field's response): 2.2 min on 16 vCPUs (AMD EPYC).", "pydefect, finite-size charge corrections, 22 runs: 2 to 4 s each on 4 vCPUs, summing to 51 s.", "Its runs, timed or not, include those on the perfect crystal, and any on an element, but not those behind its hull of competing phases."]}}